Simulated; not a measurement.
{"formula": "AgZn2GaO4", "space_group": "I-42m", "property": "second-order optical susceptibility", "method": {"name": "r²SCAN perturbation theory to third order, for the electrons at low frequency with the ions held", "program": "The DFT code, with our own scripts for the figures over directions", "known_error": "In our tests on CdTe, ZnGeP₂, GaAs and ZnO, whose gaps in r²SCAN are under 1.5 eV, the largest entries were 1.2, 1.2, 1.35 and 3.2 times those measured with infrared light (ZnO's by Zu et al., arXiv:2304.14532), and a smaller entry was far rougher."}, "notes": ["The response has local fields but no excitons, and keeps r²SCAN's own gap, which is about 0.5 eV on its k-mesh, though a mesh can miss the band edges.", "d is half of χ⁽²⁾, in Voigt's notation with x, y and z along a, b and c. Symmetry, and Kleinman's at low frequency, gives the entries that aren't listed, and all change sign in the inverted crystal.", "A powder's d is Kurtz and Perry's root mean square over orientations, which ignores phase matching. The largest d is a size, without its sign.", "r²SCAN can make the gap of an oxide of Zn far too narrow and the electrons' response too large, as in our tests it made ZnO's d₃₃ three times what Zu et al. (arXiv:2304.14532) measured.", "The remaining notes are on the crystal's structure and ground state.", "r²SCAN puts Cu's and Ag's filled d levels too high, so such a compound's gap is typically 0.8 to 1.5 eV too narrow, and can close."], "structure": {"cell": {"a": 4.84, "c": 8.588}, "sites": [["Ag", "2a", 0, 0, 0], ["Zn", "4d", 0, 0.5, 0.25], ["Ga", "2b", 0, 0, 0.5], ["O", "8i", 0.2091, 0.2091, 0.3637]], "relaxed_in": "r²SCAN", "starting_structure": "a calculated one from the Alexandria database"}, "values": {"powder_d_pm_per_V": 58.7, "largest_d_with_pump_and_harmonic_polarised_alike_pm_per_V": 80.2, "light_polarised_for_that_d": "at θ = 55° from z and φ = 45° from x", "d_pm_per_V": {"d14": 69.5}, "refractive_indices_for_light_polarised": {"across c": 2.23, "along c": 2.2}, "miller_ratio_pm_per_V": 0.967}, "ground_state": {"method": "r²SCAN", "program": "dft", "energy_above_hull_meV_per_atom": 79, "magnetic_order": "none"}, "notes_on_the_results": {"notes": ["Miller's ratio is the powder's d over the cube of the mean linear susceptibility. The run bounds its own numerical error at 0.02 pm/V in an entry of d."]}, "run_times": {"this_property": ["r²SCAN DFPT Raman tensors and χ⁽²⁾ with their ground state (8 atoms, 5×5×5 k-mesh, 11×11×11 k-mesh for the density and further k-points of its own for the field's response): 4.1 min on 16 vCPUs (AMD EPYC)."]}}